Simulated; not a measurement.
{"formula": "KV6O11", "space_group": "P2_1", "property": "refractive index and optical absorption", "method": {"name": "r²SCAN+U by independent particles, moved to HSE06's gap, without excitons, local fields, phonons or spin–orbit coupling", "program": "dft", "known_error": "We have no test on magnets, and in our tests on 54 other crystals with direct gaps over 1.2 eV, it missed the refractive index measured below the gap by 3% on average."}, "notes": ["HSE06 can hold up moments and open a false gap in a compound that is really a metal, as many with one d electron or a mixed valence are.", "The onsets share the error of HSE06's gap. In our tests on seven magnetic oxides of Ti or V, HSE06's gap was 0.9 to 2.2 eV wider than the measured one.", "Coordinates of k are in the reciprocal axes of the conventional cell.", "The remaining notes are on the crystal's structure and ground state.", "In our tests on oxides, the gap in r²SCAN with a U missed measured ones by 0.5 eV on average, and was about as often too wide as too narrow.", "r²SCAN+U can choose the wrong magnetic order, or give one to a crystal that really has none.", "With a U, an order of the d orbitals can distort a crystal far more than it really does."], "caution": "Some of these results are doubtful; see the notes after them.", "values": {"refractive_index_at_long_wavelengths": 2.75, "electronic_permittivity": 7.56, "refractive_index_at_589_nm": 3.01, "refractive_index_at_589_nm_by_polarisation": {"at 17° from a": 3.06, "along b": 2.78, "at 46° from c": 3.2}, "birefringence_at_long_wavelengths": 0.427, "birefringence_at_589_nm": 0.428, "abbe_number": null, "onset_of_direct_absorption_at_1_per_μm_eV": 1.65, "onset_above_band_gap_eV": 0.06, "onset_of_direct_absorption_at_10_per_μm_eV": 1.73, "direct_absorption_at_589_nm_per_μm": 30, "efficiency_of_an_ideal_solar_cell_0.5_μm_thick_by_direct_absorption_percent": 28.7}, "structure": {"cell": {"a": 5.724, "b": 13.165, "c": 5.804, "beta": 119.03}, "sites": [["K", "2a", 0.1682, 0, 0.3344], ["V", "2a", 0.0032, 0.2503, 0.4933], ["V", "2a", 0.0072, 0.7521, 0.0138], ["V", "2a", 0.167, 0.5018, 0.3343], ["V", "2a", 0.486, 0.2505, 0.4914], ["V", "2a", 0.4979, 0.6056, 0.9962], ["V", "2a", 0.4981, 0.8977, 0.9989], ["O", "2a", 0.1509, 0.673, 0.8322], ["O", "2a", 0.1619, 0.3259, 0.8343], ["O", "2a", 0.1624, 0.3399, 0.3161], ["O", "2a", 0.1697, 0.6632, 0.3304], ["O", "2a", 0.1997, 0.0003, 0.8559], ["O", "2a", 0.3225, 0.1733, 0.169], ["O", "2a", 0.325, 0.8262, 0.6435], ["O", "2a", 0.3323, 0.8258, 0.1691], ["O", "2a", 0.3338, 0.172, 0.6564], ["O", "2a", 0.3377, 0.4991, 0.6749], ["O", "2a", 0.3439, 0.5001, 0.1431]], "relaxed_in": "r²SCAN+U (U = 1 eV on V)", "starting_structure": "a calculated one from the Materials Project"}, "ground_state": {"method": "r²SCAN+U", "program": "dft", "energy_above_hull_meV_per_atom": 10, "magnetic_order": "ferromagnetic"}, "notes_on_the_results": {"notes": ["Every transition is moved up by 1.12 eV, which makes the least direct gap 1.61 eV, as in HSE06. The band gap in HSE06 is 1.58 eV, and without phonons nothing is absorbed between the two.", "The transition across r²SCAN+U's least direct gap, at a point near k = (0.33, 0, −0.64), is forbidden or nearly so: its Kane energy 2|p|²/m is under 0.01 eV. No transition at that point up to 3.0 eV higher has a mean Kane energy of 1 eV.", "The polarisations' onsets lie close together: their spread, from where one reaches 1 per μm to where all do, is 0.04 eV.", "Up to 9 eV, the mean ε₂, smoothed by 0.1 eV, has peaks of 8.1 at 2.0 eV, 5.5 at 5.8 eV and 6.3 at 8.5 eV.", "Light of 589 nm lies above the direct gap, so the index there is the real part of a complex one, which we haven't tested and which can change fast with the wavelength. The mean index doesn't rise from 656 nm to 486, where it is 3.72 and 2.51, so it has no Abbe number.", "Sunlight (AM1.5G) offers 26.1 mA/cm² above the band gap of 1.58 eV, of which a film 500 nm thick on a mirror, with no reflection at its front, absorbs 24.3. With only the radiative loss of a perfect absorber with that gap, a film's efficiency would be 28.7%. That is as uncertain as the absorption near the edge.", "The shift exceeds the gap that it corrects, so the strength of the absorption near the edge is uncertain. Where that absorption is strong, the index is uncertain too, even at long wavelengths. In a magnet one shift for all transitions is crude, and those within an ion's own shell, which colour many such crystals, are missing.", "The remaining notes are on the crystal's structure and ground state.", "The crystal's structure is within 0.1 Å of space group Cmc2_1.", "The crystal's relaxation began in space group P6_3/mmc with 36 atoms in the primitive cell, and didn't keep that symmetry."]}, "run_times": {"this_property": ["HSE06 single point with band energies (36 atoms, 20 k-points, bands at 9 k-points, spin-polarised): 5.8 min on 16 vCPUs (AMD EPYC).", "r²SCAN+U single point with independent-particle optics (36 atoms, 144 k-points, 313 bands, k·p interpolation between the k-points, spin-polarised): 5.6 min on 16 vCPUs (AMD EPYC).", "r²SCAN+U single point with independent-particle optics (36 atoms, 144 k-points, 1 k-point for the optics, 101 empty bands, spin-polarised): 8.5 min on 16 vCPUs (AMD EPYC).", "Together these used 5.3 vCPU-hours."]}}